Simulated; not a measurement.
{"material": "Hf0.5Zr0.5O2 with Mg on 6.25% of the cation sites and compensating vacancies on 3.12% of the O sites, as a (111) film at 0% biaxial strain", "series": ["Hf0.5Zr0.5O2 with n Mg on cation sites and n anion vacancies, in a cell of 32 formula units, as a (111) film at 0% strain: the number n changes", "Hf0.5Zr0.5O2 with 2 X on cation sites and 2 anion vacancies, in a cell of 32 formula units, as a (111) film at 0% strain: the element X changes", "Fluorite oxides with 2 Mg on cation sites and 2 anion vacancies, in a cell of 32 formula units, as a (111) film at 0% strain: the host changes", "Hf0.5Zr0.5O2 with 2 Mg on cation sites and 2 anion vacancies, in a cell of 32 formula units, as a (111) film: the strain changes"], "method": "Plane-wave PAW DFT in our DFT code, with static nuclei, in a neutral periodic cell of 32 formula units, Hf15Zr15Mg2O62. Structures were searched with the learned potential PET-MAD, which also proposed the steps, and relaxed on r²SCAN+rVV10's forces at the k-point (¼, ¼, ¼). Values in r²SCAN, PBEsol and LDA are each relaxed again in that functional, on its own lattice, and HSE06's are single points on the r²SCAN+rVV10 structures. Energies, gaps and charges are taken on four k-points that include Γ, after a search for lower electronic states, which also tries spin in the main method, and in the others if the gap is narrow. A gap is between the last filled and the first empty level there, a defect's included. The smooth cutoff is centred at 570 eV, or 510 eV in HSE06. The film is a bulk cell with no surfaces, whose plane is held at this strain from the same composition's stress-free polar phase (positive is tensile). It can stretch and shear out of that plane. The polar phase's long axis is a, its polar and spacer layers alternate along b, and its polar axis is c. Space groups are those of the pure oxides. Each phase was tested for a plateau by relaxing its atoms further, towards 0.001 eV/Å, and then its cell if they moved, and any fall of over 0.5 meV per formula unit was kept. The cations are in one fixed quasi-random arrangement. Coordinations are Hoppe's effective ones, with their weighted bond lengths. PET-MAD tried each compensating vacancy or guest anion on each site in turn, separately in each stress-free phase. With several such vacancies that reaches only a few of their arrangements, so a phase's lowest one may lie several to tens of meV per formula unit under the one that is given. The search for the tetragonal phase leans against forms in which Hf and Zr lose their eighth bond, and of two searches for a sevenfold phase, one that keeps it whole is preferred to one that half collapses. Each rival phase is clamped to the same plane, in the lowest of the orientations that fit it best. The polar phase has the film's named orientation, and is listed again in its own lowest one, which is the fair match for its rivals. Lattices are in the first one's axes. The orientations that are tried follow the pure phase's shape and symmetry, so with dopants or vacancies an untried one can lie lower. The other methods keep the main one's orientations, which needn't be their lowest, as the functionals differ in how far they favour a denser one. A phase that wasn't found may last in an orientation that fits less well. Two cells' levels are lined up by the mean electrostatic potential at their O atoms. There is no vibrational, surface or interface energy.", "known_errors": ["The checks against measurements give mean differences, for r²SCAN+rVV10 unless another method is named. Our marks were set beforehand. A value's is in brackets, and changes between compositions or stresses have to be within 50% of their size, with 80% going the right way.", "The polar phase's lattice constants, against measured ones of HfO2 with Ce, Y or Zr and of ZrO2: 0.6% off on 16 values (mark 1%). This met our marks.", "The HSE06 gap, against a film of Hf0.5Zr0.5O2: 6% too high on 1 value (mark 10%). This met our marks.", "The tetragonal phase's energy over the monoclinic's at 0 K, against the heats of that change in hot HfO2 and ZrO2: 28% too high on 2 values (mark 30%); the change is 98% off. This missed our marks.", "Whether the dopants with which one lab found a high remanent polarisation (Y, La, Sr, Ba, Nd, Sm and Er) favour polar over monoclinic HfO2, at 6.25%, more than those with a low one (Al, Ga, In, Mg, Co and Ni): 42 of 42 pairs go the right way. This met our marks. The order within either group wasn't tested.", "Which way HfO2's phases move with more Y, Sr, Ba, Mg or Ce, against experiment: 5 of 6 go the right way. This met our marks. The wrong one is Mg's.", "Other dopants weren't checked, nor the effects of vacancies or strain.", "VASP's r²SCAN+rVV10 differs by 6% on 23 energies (of 36 meV per formula unit on average).", "In undoped crystals, on 33 energies (of 47 meV per formula unit on average), the differences from the RPA are 6% for r²SCAN+rVV10, 33% for r²SCAN, 13% for PBEsol, 35% for LDA and 50% for HSE06.", "A doped cell's stress-free phases are searched twice, the second time harder. So a lower form may remain.", "Another quasi-random arrangement of the dopants changed 84 energies between phases by 24% on average, and 28 meV per formula unit at most."], "doubts": ["Some of these results are doubtful; see the notes after them."], "energy_over_the_polar_phase_meV_per_formula_unit": {"monoclinic (P2₁/c)": {"r²SCAN+rVV10": 36.6, "r²SCAN": 22.4, "PBEsol": 28.9, "HSE06": 15.0, "methods_agree_on_the_sign": "yes among these, but there is no value in LDA"}, "antipolar orthorhombic (Pbca)": {"r²SCAN+rVV10": -12.9, "r²SCAN": -9.2, "PBEsol": -10.8, "LDA": -13.4, "HSE06": -6.8, "methods_agree_on_the_sign": "yes"}, "tetragonal (P4₂/nmc)": {"r²SCAN+rVV10": 4.2, "r²SCAN": 8.4, "PBEsol": 2.1, "LDA": -10.2, "HSE06": 5.8, "methods_agree_on_the_sign": "no"}, "best-oriented polar": {"r²SCAN+rVV10": 0.0, "r²SCAN": 0.0, "PBEsol": 0.0, "LDA": 0.0, "HSE06": 0.0, "methods_agree_on_the_sign": "too close to tell"}}, "lowest_of_these": {"r²SCAN+rVV10": "antipolar", "r²SCAN": "antipolar", "PBEsol": "antipolar", "LDA": "antipolar", "HSE06": "antipolar"}, "changes": {"from": "Hf0.5Zr0.5O2 with Mg on 6.25% of the cation sites and compensating vacancies on 3.12% of the O sites, stress-free", "the monoclinic (P2₁/c) phase's energy over that of the polar phase in the film's named orientation, in meV per formula unit": {"r²SCAN+rVV10": 76.3, "r²SCAN": 77.3, "PBEsol": 83.7, "HSE06": 81.2, "methods_agree_on_the_sign": "yes among these, but there is no value in LDA"}, "the antipolar orthorhombic (Pbca) phase's energy over that of the polar phase in the film's named orientation, in meV per formula unit": {"r²SCAN+rVV10": -1.2, "r²SCAN": -0.9, "PBEsol": -1.2, "LDA": -1.4, "HSE06": -1.2, "methods_agree_on_the_sign": "too close to tell"}, "the tetragonal (P4₂/nmc) phase's energy over that of the polar phase in the film's named orientation, in meV per formula unit": {"r²SCAN+rVV10": -0.6, "r²SCAN": 1.0, "PBEsol": -0.9, "LDA": -1.0, "HSE06": -1.0, "methods_agree_on_the_sign": "too close to tell"}, "the polar phase's gap, in eV": {"r²SCAN+rVV10": 0.01, "r²SCAN": 0.0, "PBEsol": 0.01, "LDA": 0.02, "HSE06": 0.01, "methods_agree_on_the_sign": "too close to tell"}, "the polar phase's last filled and first empty levels, in eV": {"HSE06": [0.0, 0.01]}}, "phases": {"polar orthorhombic (Pca2₁)": {"search": "PET-MAD relaxed 17 starts, of which 17 kept this phase, and r²SCAN+rVV10 refined 1.", "r²SCAN+rVV10": {"a_b_c_A": [5.229, 5.051, 5.064], "angles_deg": [90.1, 90.0, 89.8], "volume_per_cation_site_A3": 33.44, "by_element": {"Mg": {"coordination": 5.1, "bond_A": 2.077, "bader_charge_e": 1.77}, "Hf": {"coordination": 6.6, "bond_A": 2.123, "bader_charge_e": 2.72}, "Zr": {"coordination": 6.6, "bond_A": 2.141, "bader_charge_e": 2.69}, "O": {"coordination": 3.4, "bond_A": 2.129, "bader_charge_e": -1.37}}, "mean_anion_shifts_from_fluorite_A": {"tetragonal_along_a": 0.316, "polar_along_c": 0.243, "antipolar_along_c": 0.248}, "mean_stress_in_the_plane_GPa": 0.0, "rms_shift_from_the_pure_phase_A": 0.15}, "r²SCAN": {"a_b_c_A": [5.246, 5.063, 5.077], "angles_deg": [90.1, 90.0, 89.8]}, "PBEsol": {"a_b_c_A": [5.224, 5.046, 5.058], "angles_deg": [90.1, 90.0, 89.8]}, "LDA": {"a_b_c_A": [5.176, 5.008, 5.016], "angles_deg": [90.1, 90.1, 89.8]}, "gap_eV": {"r²SCAN+rVV10": 4.25, "r²SCAN": 4.29, "PBEsol": 3.78, "LDA": 3.79, "HSE06": 5.38}, "lowest_sites_found": [{"what": "anion vacancy", "bonded_sites": ["Hf", "Mg", "Zr"], "nearest_dopant_A": 2.2, "nearest_vacancy_A": 3.0}, {"what": "anion vacancy", "bonded_sites": ["Hf", "Mg", "Zr"], "nearest_dopant_A": 2.0, "nearest_vacancy_A": 3.0}]}, "monoclinic (P2₁/c)": {"search": "PET-MAD relaxed 18 starts, of which 18 kept this phase, and r²SCAN+rVV10 refined 2.", "r²SCAN+rVV10": {"a_b_c_A": [5.078, 5.145, 5.325], "angles_deg": [86.3, 88.8, 90.5], "volume_per_cation_site_A3": 34.7, "by_element": {"Mg": {"coordination": 5.0, "bond_A": 2.089, "bader_charge_e": 1.77}, "Hf": {"coordination": 6.2, "bond_A": 2.116, "bader_charge_e": 2.72}, "Zr": {"coordination": 6.2, "bond_A": 2.133, "bader_charge_e": 2.69}, "O": {"coordination": 3.2, "bond_A": 2.125, "bader_charge_e": -1.37}}, "mean_stress_in_the_plane_GPa": 3.6}, "r²SCAN": {"a_b_c_A": [5.082, 5.174, 5.376], "angles_deg": [85.7, 88.5, 90.4]}, "PBEsol": {"a_b_c_A": [5.068, 5.153, 5.341], "angles_deg": [85.9, 88.6, 90.4]}, "gap_eV": {"r²SCAN+rVV10": 4.36, "r²SCAN": 4.31, "PBEsol": 3.86, "HSE06": 5.51}, "last_filled_and_first_empty_levels'_shifts_from_the_polar_phase_eV": {"HSE06": [-0.13, 0.01]}, "lowest_sites_found": [{"what": "anion vacancy", "bonded_sites": ["Hf", "Mg", "Zr"], "nearest_dopant_A": 2.0, "nearest_vacancy_A": 6.0}, {"what": "anion vacancy", "bonded_sites": ["Hf", "Mg", "Zr"], "nearest_dopant_A": 2.0, "nearest_vacancy_A": 6.0}]}, "antipolar orthorhombic (Pbca)": {"search": "PET-MAD relaxed 22 starts, of which 22 kept this phase, and r²SCAN+rVV10 refined 4.", "r²SCAN+rVV10": {"a_b_c_A": [5.217, 5.087, 5.014], "angles_deg": [90.3, 90.7, 89.6], "volume_per_cation_site_A3": 33.26, "by_element": {"Mg": {"coordination": 5.6, "bond_A": 2.118, "bader_charge_e": 1.77}, "Hf": {"coordination": 6.7, "bond_A": 2.127, "bader_charge_e": 2.72}, "Zr": {"coordination": 6.6, "bond_A": 2.144, "bader_charge_e": 2.68}, "O": {"coordination": 3.4, "bond_A": 2.134, "bader_charge_e": -1.36}}, "mean_stress_in_the_plane_GPa": 0.8}, "r²SCAN": {"a_b_c_A": [5.228, 5.101, 5.028], "angles_deg": [90.2, 90.8, 89.6]}, "PBEsol": {"a_b_c_A": [5.21, 5.082, 5.009], "angles_deg": [90.2, 90.7, 89.6]}, "LDA": {"a_b_c_A": [5.169, 5.039, 4.968], "angles_deg": [90.3, 90.7, 89.6]}, "gap_eV": {"r²SCAN+rVV10": 4.24, "r²SCAN": 4.25, "PBEsol": 3.74, "LDA": 3.75, "HSE06": 5.37}, "last_filled_and_first_empty_levels'_shifts_from_the_polar_phase_eV": {"HSE06": [-0.05, -0.06]}, "lowest_sites_found": [{"what": "anion vacancy", "bonded_sites": ["Mg", "Zr", "Zr"], "nearest_dopant_A": 2.1, "nearest_vacancy_A": 4.7}, {"what": "anion vacancy", "bonded_sites": ["Hf", "Mg", "Zr"], "nearest_dopant_A": 2.0, "nearest_vacancy_A": 4.7}]}, "tetragonal (P4₂/nmc)": {"search": "PET-MAD relaxed 27 starts, of which 27 kept this phase, and r²SCAN+rVV10 refined 4.", "r²SCAN+rVV10": {"a_b_c_A": [5.086, 5.137, 5.061], "angles_deg": [89.2, 91.7, 90.5], "volume_per_cation_site_A3": 33.04, "by_element": {"Mg": {"coordination": 5.1, "bond_A": 2.051, "bader_charge_e": 1.77}, "Hf": {"coordination": 6.5, "bond_A": 2.127, "bader_charge_e": 2.73}, "Zr": {"coordination": 7.0, "bond_A": 2.161, "bader_charge_e": 2.7}, "O": {"coordination": 3.5, "bond_A": 2.14, "bader_charge_e": -1.37}}, "mean_stress_in_the_plane_GPa": -0.3, "rms_shift_from_the_pure_phase_A": 0.26, "share_of_Hf_and_Zr_with_eight_bonds_of_those_that_vacancies_allow": 0.62}, "r²SCAN": {"a_b_c_A": [5.098, 5.157, 5.075], "angles_deg": [89.1, 91.8, 90.4]}, "PBEsol": {"a_b_c_A": [5.08, 5.129, 5.056], "angles_deg": [89.2, 91.7, 90.5]}, "LDA": {"a_b_c_A": [5.039, 5.077, 5.013], "angles_deg": [89.3, 91.7, 90.6]}, "gap_eV": {"r²SCAN+rVV10": 4.61, "r²SCAN": 4.63, "PBEsol": 4.1, "LDA": 4.1, "HSE06": 5.77}, "last_filled_and_first_empty_levels'_shifts_from_the_polar_phase_eV": {"HSE06": [-0.12, 0.28]}, "lowest_sites_found": [{"what": "anion vacancy", "bonded_sites": ["Hf", "Mg", "Zr", "Zr"], "nearest_dopant_A": 2.1, "nearest_vacancy_A": 5.7}, {"what": "anion vacancy", "bonded_sites": ["Hf", "Hf", "Mg", "Zr"], "nearest_dopant_A": 2.1, "nearest_vacancy_A": 5.7}]}, "best-oriented polar": {"search": "PET-MAD relaxed 22 starts, of which 22 kept this phase, and r²SCAN+rVV10 refined 4.", "r²SCAN+rVV10": {"a_b_c_A": [5.229, 5.051, 5.064], "angles_deg": [90.1, 90.0, 89.8], "volume_per_cation_site_A3": 33.44, "by_element": {"Mg": {"coordination": 5.1, "bond_A": 2.077, "bader_charge_e": 1.77}, "Hf": {"coordination": 6.6, "bond_A": 2.123, "bader_charge_e": 2.72}, "Zr": {"coordination": 6.6, "bond_A": 2.141, "bader_charge_e": 2.69}, "O": {"coordination": 3.4, "bond_A": 2.129, "bader_charge_e": -1.37}}, "mean_stress_in_the_plane_GPa": 0.0}, "r²SCAN": {"a_b_c_A": [5.246, 5.063, 5.077], "angles_deg": [90.1, 90.0, 89.8]}, "PBEsol": {"a_b_c_A": [5.224, 5.046, 5.058], "angles_deg": [90.1, 90.0, 89.8]}, "LDA": {"a_b_c_A": [5.176, 5.008, 5.016], "angles_deg": [90.1, 90.1, 89.8]}, "gap_eV": {"r²SCAN+rVV10": 4.25, "r²SCAN": 4.29, "PBEsol": 3.78, "LDA": 3.79, "HSE06": 5.38}, "last_filled_and_first_empty_levels'_shifts_from_the_polar_phase_eV": {"HSE06": [0.0, 0.0]}}, "non-polar orthorhombic (Pbcn)": {"not_found": "It wasn't found without stress, so it wasn't tried as a film."}}, "r²SCAN+rVV10_structure_of_the_polar_phase": {"cell_A": [[10.459, 0.011, -0.028], [0.019, 10.102, -0.028], [0.019, 0.011, 10.127]], "fractional_positions": {"Mg": "0.0208 0.0414 0.9896; 0.2379 0.4925 0.2675", "Hf": "0.0166 0.0091 0.4936; 0.9848 0.2414 0.7480; 0.0189 0.5015 0.4994; 0.9747 0.7210 0.2594; 0.2677 0.2430 0.5047; 0.2637 0.7369 0.4890; 0.4846 0.2461 0.2518; 0.4844 0.2412 0.7507; 0.5068 0.5104 0.9996; 0.5148 0.5097 0.5003; 0.4760 0.7359 0.2471; 0.7380 0.0126 0.7462; 0.7694 0.2412 0.9984; 0.7673 0.2400 0.4969; 0.7474 0.7401 0.0142", "Zr": "0.9901 0.2426 0.2457; 0.0181 0.5125 0.0045; 0.9934 0.7380 0.7363; 0.2517 0.0164 0.2558; 0.2304 0.0086 0.7548; 0.2660 0.2457 0.0056; 0.2348 0.5063 0.7484; 0.2564 0.7441 0.9965; 0.5189 0.0084 0.9966; 0.5187 0.0088 0.4988; 0.4800 0.7431 0.7465; 0.7421 0.0104 0.2416; 0.7290 0.5002 0.2518; 0.7348 0.5073 0.7566; 0.7618 0.7436 0.5040", "O": "0.1381 0.1205 0.1280; 0.1216 0.1445 0.3764; 0.1332 0.1405 0.6236; 0.1220 0.1613 0.8720; 0.0688 0.4119 0.1753; 0.1828 0.4059 0.4440; 0.0652 0.4103 0.6819; 0.1860 0.4164 0.9347; 0.1045 0.6832 0.1142; 0.1152 0.6358 0.3729; 0.1347 0.6436 0.6194; 0.1141 0.6396 0.8678; 0.1691 0.8981 0.4021; 0.0683 0.9069 0.6641; 0.1475 0.9012 0.9183; 0.3967 0.1034 0.1285; 0.3715 0.1102 0.3797; 0.3866 0.1053 0.6279; 0.3664 0.1060 0.8788; 0.3162 0.3298 0.1860; 0.4359 0.3396 0.4349; 0.3170 0.3368 0.6838; 0.4335 0.3403 0.9292; 0.3774 0.6121 0.1186; 0.3687 0.6056 0.3733; 0.3818 0.6069 0.6213; 0.3634 0.6086 0.8713; 0.3129 0.8477 0.1691; 0.4242 0.8488 0.4163; 0.3148 0.8436 0.6678; 0.4229 0.8493 0.9191; 0.6387 0.1429 0.1230; 0.6213 0.1429 0.3723; 0.6348 0.1463 0.6237; 0.6188 0.1445 0.8736; 0.5622 0.4104 0.1787; 0.6809 0.4081 0.4320; 0.5660 0.4124 0.6852; 0.6834 0.4150 0.9354; 0.6254 0.6395 0.1298; 0.6134 0.6463 0.3772; 0.6345 0.6423 0.6292; 0.6088 0.6467 0.8804; 0.5829 0.8939 0.1652; 0.6833 0.9075 0.4219; 0.5726 0.9072 0.6739; 0.6952 0.9088 0.9232; 0.8899 0.1119 0.1192; 0.8707 0.1035 0.3710; 0.8844 0.1066 0.6197; 0.8683 0.1092 0.8690; 0.8152 0.3364 0.1803; 0.9320 0.3382 0.4269; 0.8146 0.3413 0.6763; 0.9270 0.3537 0.9208; 0.8687 0.5979 0.1309; 0.8639 0.6020 0.3798; 0.8862 0.6037 0.6283; 0.8670 0.6481 0.8833; 0.8504 0.8518 0.1562; 0.9275 0.8411 0.4222; 0.8240 0.8446 0.6803"}}, "notes_on_the_results": {"doubts": ["The cell that is listed as the monoclinic phase is strongly distorted, and lies 43% of the way to the tetragonal phase.", "In LDA, the monoclinic phase relaxed to a structure nearer to the tetragonal phase. It ended 0.21 Å rms from the pure tetragonal phase, with 0 atoms over 0.7 Å from its sites, and 11% of the way to the antipolar phase.", "The cell that is listed as tetragonal is so only on average. It has distorted with the cell's own period, and only 62% of the Hf and Zr that could have eight bonds keep them. An undistorted tetragonal phase would lie higher."]}, "run_times": ["one phase's search with PET-MAD, and its r²SCAN+rVV10 relaxations in our DFT code, 5 runs (94 atoms): 1,218 to 2,500 s each on 4 vCPUs (AMD EPYC).", "one phase's search with PET-MAD, and its r²SCAN+rVV10 relaxations in our DFT code, 5 runs (94 atoms): 1,594 to 3,925 s each on 8 vCPUs (AMD EPYC).", "tighter r²SCAN+rVV10 relaxations of the phases in our DFT code, 6 runs (94 atoms): 64 to 104 s each on 8 vCPUs (AMD EPYC 9755, Intel Xeon).", "one phase's r²SCAN+rVV10 relaxations in our DFT code as a clamped film, with starts and steps from PET-MAD, 5 runs (94 atoms): 254 to 758 s each on 8 vCPUs (AMD EPYC 9755, Intel Xeon).", "r²SCAN+rVV10 single points in our DFT code, with a search for lower electronic states and Bader charges (94 atoms): 1,903 s on 8 vCPUs (AMD EPYC 9755).", "the phases, bands and saddle relaxed again in r²SCAN, in our DFT code, with steps from PET-MAD (94 atoms): 2,142 s on 8 vCPUs (AMD EPYC 9755).", "tighter r²SCAN relaxations of the phases in our DFT code (94 atoms): 393 s on 8 vCPUs (AMD EPYC 9755).", "r²SCAN single points in our DFT code, with a search for lower electronic states (94 atoms): 1,130 s on 8 vCPUs (AMD EPYC 9755).", "the phases, bands and saddle relaxed again in PBEsol, in our DFT code, with steps from PET-MAD (94 atoms): 1,412 s on 8 vCPUs (AMD EPYC 9755).", "tighter PBEsol relaxations of the phases in our DFT code (94 atoms): 191 s on 8 vCPUs (AMD EPYC 9755).", "PBEsol single points in our DFT code, with a search for lower electronic states (94 atoms): 183 s on 8 vCPUs (AMD EPYC 9755).", "the phases, bands and saddle relaxed again in LDA, in our DFT code, with steps from PET-MAD (94 atoms): 1,306 s on 8 vCPUs (AMD EPYC 9755).", "tighter LDA relaxations of the phases in our DFT code (94 atoms): 153 s on 8 vCPUs (AMD EPYC 9755).", "LDA single points in our DFT code, with a search for lower electronic states (94 atoms): 131 s on 8 vCPUs (AMD EPYC 9755).", "HSE06 single points in our DFT code, with a search for lower electronic states (94 atoms): 71 s on one H100."]}